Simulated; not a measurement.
{"formula": "TaRh2", "space_group": "C2/m", "property": "orbital make-up of the electronic states", "method": {"name": "r²SCAN, with Löwdin's projections of the states", "program": "our DFT code", "known_error": "In our tests on 61 crystals, our DFT code and VASP agreed within 0.05 eV on a centre and 1 point on a share nine times in ten, but another choice of orbitals often changes a share by 10 to 60% of itself, and typically moves a centre by 0.1 eV, or by 0.3 for an early metal's d and 0.7 for a metal's p."}, "notes": ["Our DFT code projects the states on free atoms' orbitals, made orthogonal by Löwdin's method, and our own script averages over energy, so counts and shares are approximate.", "A shell's centre is the mean energy of the middle 80% of its filled states, over all its element's atoms, and its marks are the means around their 10% and 90% points. Its count includes its share of the bonds, so a formally empty shell has one too.", "Energies are from the Fermi level, and states are counted down to −12 eV, or −17 for Ta 5d. A shell may have gaps between its marks, so its centre is a mean and needn't be a level. Weight in a distant band can pull a mark far out, and the centre too.", "Densities of states are of both spins, and are converged to about 5%, except beside narrow peaks and in dips. Those at the Fermi level are averaged over about 0.1 eV, so beside a steep edge they take in its tail.", "The rest of the states lies in shells that aren't named, such as most elements' outer s, or in no orbital, as between the atoms. Most metals' empty p shells aren't projected on, so their neighbours' counts and shares take in part of that weight.", "These states are calculated without spin–orbit coupling, which would split Ta 5d."], "caution": "The crystal's structure or ground state is in some doubt; see the notes after the results.", "structure": {"cell": {"a": 8.639, "b": 3.939, "c": 5.462, "beta": 104.47}, "sites": [["Ta", "4i", 0.3526, 0, 0.1984], ["Rh", "2a", 0, 0, 0], ["Rh", "2c", 0, 0, 0.5], ["Rh", "4i", 0.3261, 0, 0.6902]], "relaxed_in": "r²SCAN", "starting_structure": "a calculated one from the Alexandria database"}, "values": {"filled_shells": {"Ta 5d": {"electrons_per_atom": 3.7, "centre_eV": -3.34, "lower_mark_eV": -5.5, "upper_mark_eV": -0.9}, "Rh 4d": {"electrons_per_atom": 8.2, "centre_eV": -3.13, "lower_mark_eV": -5.3, "upper_mark_eV": -1.1}}, "states_at_the_fermi_level_per_eV_per_atom": 0.64, "mean_states_per_eV_per_atom_in_ranges_from_the_fermi_level": {"−1.5 to 0 eV": 0.84, "−0.3 to 0 eV": 0.64, "0 to 0.3 eV": 0.48, "0 to 1.5 eV": 0.68}, "shares_at_the_fermi_level_percent": {"Rh 4d": 60, "Ta 5d": 27, "the rest": 13}, "states_at_the_fermi_level_per_eV_per_atom_of_its_element": {"Ta 5d": 0.52, "Rh 4d": 0.57}}, "ground_state": {"method": "r²SCAN", "program": "our DFT code", "energy_above_hull_meV_per_atom": 29, "magnetic_order": "none"}, "notes_on_the_results": {"notes": ["Within 1.5 eV of the Fermi level the density of states, per eV and atom and averaged over about 0.1 eV, is highest (1.30) at the lower end of that range. Within 1.5 eV of the Fermi level it is lowest (0.38) at +0.30 eV.", "The remaining notes are on the crystal's structure and ground state.", "The crystal lies 29 meV per atom above another structure of this formula, one from our own calculations in space group I4_1/amd.", "Another structure of this formula, one from the Materials Project in space group Pnma, lies 14 meV per atom below the crystal."]}, "run_times": {"this_property": ["Our DFT code, r²SCAN single point with density of states (6 atoms, 700 k-points, 4,212-point k-mesh for the density of states): 27 s on 16 vCPUs (Intel Xeon)."]}}